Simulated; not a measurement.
{"formula": "BaGaH5", "space_group": "P2_1", "property": "effective masses", "method": {"name": "r²SCAN without spin–orbit coupling or phonons, as the bare bands' conductivity masses, averaged over each edge's carriers at 300 K", "program": "The DFT code and BoltzTraP2 26.3.1", "known_error": "In our tests against HSE06 with spin–orbit coupling, r²SCAN's mean masses were 8% off for the electrons of 12 semiconductors and 13% off for the holes of nine, which were mostly too light."}, "notes": ["A carrier's mass is the harmonic mean over directions.", "The distance to the next band is the least at one k-point, among the states within 0.1 eV of the edge.", "Coordinates of k are in the reciprocal axes of the conventional cell.", "The remaining notes are on the crystal's structure and ground state.", "The gap in r²SCAN is typically 20 to 30% too narrow, by our tests."], "values": {"electron_mass_mₑ": 0.61, "electron_masses_by_direction_mₑ": {"along c": 0.3, "along b": 0.92, "along a": 1.9}, "electron_density_of_states_mass_mₑ": 1.2, "effective_density_of_conduction_states_at_300_K_per_cm3": 3.5e+19, "conduction_bottom_at": "near k = (0, 0.12, 0)", "distance_to_the_next_conduction_band_eV": 0.53, "hole_mass_mₑ": 1.1, "hole_masses_by_direction_mₑ": {"along b": 0.86, "at 4° from a": 1.1, "at 4° from the normal to the ab plane": 1.4}, "hole_density_of_states_mass_mₑ": 1.1, "effective_density_of_valence_states_at_300_K_per_cm3": 2.7e+19, "valence_top_at": "zone-boundary point k = (0, 0, 0.5)", "distance_to_the_next_valence_band_eV": 0.31}, "structure": {"cell": {"a": 4.991, "b": 4.564, "c": 8.623, "beta": 90.03}, "sites": [["Ba", "2a", 0.2491, 0, 0.3375], ["Ga", "2a", 0.2514, 0.0892, 0.8586], ["H", "2a", -0.0037, 0.9839, 0.7627], ["H", "2a", 0.2477, 0.9724, 0.0283], ["H", "2a", 0.2507, 0.4965, 0.5162], ["H", "2a", 0.2513, 0.4359, 0.8415], ["H", "2a", 0.4894, 0.4842, 0.2333]], "relaxed_in": "r²SCAN", "starting_structure": "a calculated one from the Materials Project"}, "ground_state": {"method": "r²SCAN", "program": "dft", "energy_above_hull_meV_per_atom": 0, "magnetic_order": "none"}, "notes_on_the_results": {"notes": ["The remaining notes are on the crystal's structure and ground state.", "The crystal's structure is within 0.1 Å of space group Pmn2_1."]}, "run_times": {"this_property": ["r²SCAN single point with band energies, 5 runs (14 atoms, 48 k-points): from 7 s (bands at 84 k-points) to 16 s (bands at 320 k-points) on 16 vCPUs (AMD EPYC), summing to 53 s.", "r²SCAN single point with band energies (14 atoms, 48 k-points, bands at 1 k-point): 8 s on 4 vCPUs (AMD EPYC).", "BoltzTraP2, band interpolation and Boltzmann transport (14 atoms, 4 bands, 602 irreducible k-points): 7 s on 4 vCPUs (AMD EPYC).", "Together these used 15 vCPU-minutes."]}}